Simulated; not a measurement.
{"formula": "Sn2Te3", "space_group": "P-1", "property": "band gap under pressure", "method": {"name": "r²SCAN+rVV10, from cells of slightly less and more volume with the shape and atoms relaxed, at 0 K", "program": "dft", "known_error": "In our tests of r²SCAN on nine mostly stiff crystals without moments, the gap's dE/d ln V was on average 1.0 eV from the measured one and its dE/dP 7 meV per GPa, though a soft crystal's error per GPa can be many times that."}, "notes": ["Its molecules, chains or layers are only weakly bound to one another, so the modulus, and any slope per GPa, is rough.", "The slopes leave out spin–orbit coupling, which can change them."], "caution": "The crystal's structure or ground state is in some doubt; see the notes after the results.", "values": {"gap_slope_with_pressure_meV_per_GPa": null, "gap_slope_with_log_volume_eV": null, "least_direct_gap_slope_with_log_volume_eV": null, "hydrostatic_bulk_modulus_GPa": 16.3}, "structure": {"cell": {"a": 6.536, "b": 6.545, "c": 9.506, "alpha": 106.15, "beta": 92.22, "gamma": 117.97}, "sites": [["Sn", "2i", 0.0156, 0.2042, 0.3588], ["Sn", "2i", 0.2259, 0.7022, 0.1549], ["Te", "2i", 0.1669, 0.3176, 0.6986], ["Te", "2i", 0.2327, 0.0517, 0.0086], ["Te", "2i", 0.4536, 0.8499, 0.5877]], "relaxed_in": "r²SCAN+rVV10", "starting_structure": "a calculated one from the Alexandria database"}, "ground_state": {"method": "r²SCAN+rVV10", "program": "dft", "energy_above_hull_meV_per_atom": 91, "band_gap_eV": 0.09, "band_gap_with_spin_orbit_eV": 0.09, "magnetic_order": "none"}, "notes_on_the_results": {"notes": ["With 1% less and more volume (steps of 0.01 in ln V), and the shape and atoms relaxed, the pressure changes by +0.17 and −0.16 GPa, which is a bulk modulus of 16.3 GPa. Each 1% of volume changes a by 0.45%, b by 0.45% and c by 0.17%, and the angles too.", "The r²SCAN+rVV10 gap falls under 0.05 eV, which counts as none, when squeezed, so no slope is given. From the squeezed cell to the stretched one, the conduction bands begin 0.043, 0.091 and 0.142 eV above the top of the valence bands.", "The remaining notes are on the crystal's structure and ground state.", "The crystal's relaxation began in space group P1 with 10 atoms in the primitive cell, and ended within 0.03 Å of the higher symmetry of space group P-1.", "Another structure of this formula, one from Alexandria in space group R-3m, lies 91 meV per atom below the crystal.", "In r²SCAN+rVV10, a gap as narrow as this crystal's is often half the real one, or less."]}, "run_times": {"this_property": ["r²SCAN+rVV10 relaxation in a fixed cell, 11 runs (10 atoms, 120 k-points): from 20 s (1 step) to 63 s (6 steps) on 16 vCPUs (AMD EPYC), summing to 8.3 min.", "r²SCAN+rVV10 single point with band energies, 3 runs (10 atoms, 80 k-points, bands at 198 k-points): 31 to 39 s each on 16 vCPUs (AMD EPYC), summing to 1.8 min.", "Together these used 2.7 vCPU-hours."]}}